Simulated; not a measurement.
{"formula": "CsCrP2O2Se5", "space_group": "P1", "property": "refractive index and optical absorption", "method": {"name": "r²SCAN+rVV10 by independent particles, moved to HSE06's gap, without excitons, local fields, phonons or spin–orbit coupling", "program": "dft", "known_error": "We have no test on magnets, and in our tests on 54 other crystals with direct gaps over 1.2 eV, it missed the refractive index measured below the gap by 3% on average."}, "notes": ["In a magnet one shift for all transitions is crude, and those within an ion's own shell, which colour many such crystals, are missing.", "The onsets share the error of HSE06's gap. In our tests on 44 magnetic insulators of 3d metals, HSE06 missed the measured gap, mostly an edge of absorption, by 0.7 eV on average, and was usually too wide.", "The remaining notes are on the crystal's structure and ground state.", "Without a U, the gap in r²SCAN+rVV10 of a compound with moments on an open d shell can be several times too narrow.", "r²SCAN+rVV10 can choose the wrong magnetic order, or give one to a crystal that really has none."], "caution": "Some of these results are doubtful; see the notes after them.", "values": {"refractive_index_at_long_wavelengths": 2.49, "electronic_permittivity": 6.18, "refractive_index_at_589_nm": 3.0, "refractive_index_at_589_nm_by_polarisation": {"at 21° from c": 2.45, "at 34° from b": 2.83, "at 42° from a": 3.6}, "birefringence_at_long_wavelengths": 0.559, "birefringence_at_589_nm": 1.151, "abbe_number": null, "onset_of_direct_absorption_at_1_per_μm_eV": 1.95, "onset_above_band_gap_eV": 0.05, "onset_of_direct_absorption_at_10_per_μm_eV": 2.33, "direct_absorption_at_589_nm_per_μm": 3.3, "efficiency_of_an_ideal_solar_cell_0.5_μm_thick_by_direct_absorption_percent": 22.7}, "structure": {"cell": {"a": 5.801, "b": 6.361, "c": 8.053, "alpha": 82.52, "beta": 76.91, "gamma": 70.28}, "sites": [["Cs", "1a", 0, 0, 0], ["Cr", "1a", 0.6732, 0.1942, 0.5546], ["P", "1a", 0.3878, 0.0876, 0.2719], ["P", "1a", 0.8583, 0.5282, 0.6638], ["O", "1a", 0.5852, 0.1206, 0.3594], ["O", "1a", 0.7441, 0.3415, 0.7416], ["Se", "1a", 0.1168, 0.9574, 0.4656], ["Se", "1a", 0.1357, 0.4365, 0.1929], ["Se", "1a", 0.2361, 0.4532, 0.7059], ["Se", "1a", 0.6215, 0.8562, 0.7624], ["Se", "1a", 0.7605, 0.5484, 0.3956]], "relaxed_in": "r²SCAN+rVV10", "starting_structure": "a calculated one from the Open Quantum Materials Database"}, "ground_state": {"method": "r²SCAN+rVV10", "program": "dft", "energy_above_hull_meV_per_atom": 196, "magnetic_order": "antiferromagnetic", "kind_of_order_is_decided_in_this_method": false}, "notes_on_the_results": {"notes": ["Every transition is moved up by 0.68 eV, which makes the least direct gap 1.95 eV, as in HSE06. The band gap in HSE06 is 1.90 eV, and without phonons nothing is absorbed between the two.", "The transition across r²SCAN+rVV10's least direct gap is weak: its Kane energy 2|p|²/m is 0.11 eV, as a mean over polarisations. The first transition at that point whose mean Kane energy is 1 eV or more lies 2.64 eV higher.", "Some polarisation reaches 1 per μm at 1.95 eV, and at 2.19 eV all of them do, a spread of 0.25 eV. The first polarisation lies at 31° from b and the last at 6° from c, 71° apart.", "Up to 9 eV, the mean ε₂, smoothed by 0.1 eV, has peaks of 5.5 at 5.2 eV and 5.8 at 6.4 eV.", "Light of 589 nm lies above the direct gap, so the index there is the real part of a complex one, which we haven't tested and which can change fast with the wavelength. The mean index rises by 0.0793 from 656 to 486 nm, for an Abbe number of 25.2, which doesn't count, since the crystal absorbs at or near those wavelengths.", "Sunlight (AM1.5G) offers 16.9 mA/cm² above the band gap of 1.90 eV, of which a film 500 nm thick on a mirror, with no reflection at its front, absorbs 15.4. With only the radiative loss of a perfect absorber with that gap, a film's efficiency would be 22.7%.", "The remaining notes are on the crystal's structure and ground state.", "The crystal's relaxation began in space group C2 with 11 atoms in the primitive cell, and didn't keep that symmetry.", "The magnetic order is undecided, since the orders that were compared may have ended in different structures or states.", "Against the structure on which the magnetic orders were first compared, the lowest one's relaxation strains the crystal by up to 15.5% and shifts atoms by up to 1.10 Å.", "Relaxed from the crystal's structure, a start with parallel spins ends as low or lower, so the magnetic order is in doubt."]}, "run_times": {"this_property": ["HSE06 single point with band energies (22 atoms, 16 k-points, bands at 6 k-points, spin-polarised): 1.8 min on 32 vCPUs (Intel Xeon).", "r²SCAN+rVV10 single point with independent-particle optics (22 atoms, 84 k-points, 234 bands, k·p interpolation between the k-points, spin-polarised): 4.8 min on 16 vCPUs (Intel Xeon).", "r²SCAN+rVV10 single point with independent-particle optics (22 atoms, 84 k-points, 1 k-point for the optics, 43 empty bands, spin-polarised): 1.9 min on 16 vCPUs (AMD EPYC).", "Together these used 2.7 vCPU-hours."]}}